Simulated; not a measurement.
{"formula": "ZrMnSb2", "space_group": "C2/m", "property": "altermagnetism and spin splitting", "method": {"name": "r²SCAN", "program": "dft", "known_error": "Its classing of a given order agreed with a second analysis for all 137 antiferromagnets in our tests, so it is as sure as the calculated order and structure."}, "notes": ["These values belong to the calculated collinear order, which may well not be the real one, and another order would have others.", "The values leave out spin–orbit coupling.", "The remaining notes are on the crystal's structure and ground state.", "r²SCAN can give a metal moments that are too large, or that the real one lacks, and can choose the wrong order."], "caution": "The crystal's structure or ground state is in some doubt; see the notes after the results.", "values": {"is_altermagnet": false, "largest_spin_moment_within_a_sphere_μB": 3.84}, "structure": {"cell": {"a": 16.077, "b": 4, "c": 6.761, "beta": 119.21}, "sites": [["Zr", "4i", 0.1215, 0, 0.1476], ["Mn", "4i", 0.3184, 0, 0.1248], ["Sb", "4i", 0.2181, 0, 0.6578], ["Sb", "4i", 0.5021, 0, 0.2325]], "relaxed_in": "r²SCAN", "starting_structure": "a calculated one from the Alexandria database"}, "ground_state": {"method": "r²SCAN", "program": "dft", "energy_above_hull_meV_per_atom": 80, "magnetic_order": "antiferromagnetic"}, "notes_on_the_results": {"notes": ["In the calculated order, spins are parallel out to 4.00 Å, and opposed in all of the Mn–Mn pairs at 5.56 Å and in none at 6.33 Å. The real crystal's pattern can be another.", "It isn't an altermagnet, since a translation takes one spin's atoms to the other's, which makes the two spins' bands the same at every k-point. None of the orders that were searched is one.", "The remaining notes are on the crystal's structure and ground state.", "The crystal's relaxation moved far from the starting structure."]}}